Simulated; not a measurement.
{"formula": "Ti6Mn5Ga", "space_group": "Immm", "property": "relaxed structure and formation energy", "method": {"name": "r²SCAN", "program": "dft", "known_error": "On magnetic metals in our tests, it missed measured formation enthalpies by 0.08 eV per atom and volumes by 2% on average. Its competing phases and elements may have used any of our builds. Put on one zero, their energies agreed within 0.13 meV per atom in nine of ten, but about one magnetic run in fifty ended in another state."}, "notes": ["A learned potential took the relaxation's first steps, and DFT finished it. No distortion of lower symmetry was looked for, except any that an order of spins or orbitals brings, so the crystal may be unstable against one.", "The hull is built from a list of measured and predicted phases of these elements, in the same method. Most of those were relaxed by a learned potential and then loosely by DFT, which in a few left the potential's cell as it was.", "In our tests the cohesive energies of 22 transition metals missed by 0.4 eV per atom on average, and a compound carries its elements' errors in proportion.", "The states at the Fermi level are averaged over about 0.1 eV.", "A label such as Ti1 counts that element's sites, in the structure's order.", "The formation energy is relative to ω-Ti (lower in r²SCAN than its usual form), antiferromagnetic δ-Mn (lower in r²SCAN than its usual form) and α-Ga.", "Our list of phases has no other structure of this formula, so none was compared.", "r²SCAN can give a metal moments that are too large, or that the real one lacks, and can choose the wrong order."], "structure": {"cell": {"a": 4.374, "b": 6.143, "c": 13.014}, "sites": [["Ti", "4g", 0, 0.2406, 0], ["Ti", "8l", 0, 0.2553, 0.3293], ["Mn", "2b", 0, 0.5, 0.5], ["Mn", "4i", 0, 0, 0.166], ["Mn", "4j", 0.5, 0, 0.3324], ["Ga", "2c", 0.5, 0.5, 0]], "relaxed_in": "r²SCAN", "before_relaxation": {"source": "a calculated one from the Alexandria database", "space_group": "Immm", "cell": {"a": 4.224, "b": 6.065, "c": 12.715}, "sites": [["Ti", "4g", 0, 0.2322, 0], ["Ti", "8l", 0, 0.2576, 0.328], ["Mn", "2b", 0, 0.5, 0.5], ["Mn", "4i", 0, 0, 0.1671], ["Mn", "4j", 0.5, 0, 0.3376], ["Ga", "2c", 0.5, 0.5, 0]]}}, "values": {"formation_energy_eV_per_atom": -0.18, "energy_above_hull_meV_per_atom": 26, "cohesive_energy_eV_per_atom": 4.1, "band_gap_eV": 0.0, "states_at_fermi_level_per_eV_per_atom": 0.89, "unenhanced_sommerfeld_coefficient_mJ_per_K2_per_mol_of_atoms": 2.11, "density_g_per_cm3": 6.0, "volume_Å3_per_atom": 14.57, "magnetic_order": "ferrimagnetic", "kind_of_order_is_decided_in_this_method": true, "dimensions_of_bonding": 3, "is_polar": false, "nearest_neighbours_Å": {"Ti–Mn": 2.59, "Ti–Ga": 2.71}, "neighbours": {"Ti1": "6 Mn (2 at 2.62, 2 at 2.64 and 2 at 2.70 Å), 2 Ga at 2.71 Å and 6 Ti (1 at 2.96, 4 at 3.12 and 1 at 3.19 Å)", "Ti2": "7 Mn at 2.59 to 2.69 Å, 1 Ga at 2.72 Å and 6 Ti (3 at 3.01, 2 at 3.12 and 1 at 3.14 Å)", "Mn1": "8 Ti (4 at 2.64 and 4 at 2.68 Å), 2 Ga at 3.07 Å and 4 Mn at 3.07 Å", "Mn2": "8 Ti (2 at 2.62, 2 at 2.64 and 4 at 2.65 Å) and 6 Mn (4 at 3.07 and 2 at 3.08 Å)", "Mn3": "8 Ti (2 at 2.59, 4 at 2.69 and 2 at 2.70 Å), 4 Mn (2 at 3.07 and 2 at 3.08 Å) and 2 Ga at 3.09 Å", "Ga": "8 Ti (4 at 2.71 and 4 at 2.72 Å) and 6 Mn (2 at 3.07 and 4 at 3.09 Å)"}, "lowest_mixture_of_other_formulas": [{"formula": "Ti4Mn3Ga", "space_group": "P4/mmm", "share_of_atoms": 0.667, "formation_energy_eV_per_atom": -0.248, "structure_is_by_analogy": true}, {"formula": "TiMn", "space_group": "Pm-3m", "share_of_atoms": 0.333, "formation_energy_eV_per_atom": -0.124, "structure_is_by_analogy": true}], "energy_above_that_mixture_meV_per_atom": 26}, "run_times": {"relaxation_and_ground_state": ["The learned potential PET-OMat, first guess at the structure, which DFT may not use (12 atoms): 6 s on 4 vCPUs (Intel Xeon).", "r²SCAN single point (12 atoms, 72 k-points, spin-polarised): 54 s on 4 vCPUs (AMD EPYC).", "r²SCAN single point, 4 runs (spin-polarised, light settings): from 21 s (12 atoms, 240 k-points) to 20 min (24 atoms, 216 k-points) on 16 vCPUs (AMD EPYC), summing to 23 min.", "r²SCAN relaxation, 7 runs: from 14 s (12 atoms, 240 k-points, 7 steps) to 5.3 min (48 atoms, 60 k-points, spin-polarised, 15 steps) on 16 vCPUs (AMD EPYC), summing to 16 min.", "r²SCAN single point (12 atoms, 243 k-points, light settings): 15 s on 4 vCPUs (AMD EPYC).", "r²SCAN single point, 34 runs (spin-polarised): from 9 s (12 atoms, 243 k-points, light settings) to 2.4 min (24 atoms, 200 k-points, light settings) on 16 vCPUs, summing to 26 min.", "r²SCAN relaxation, with its SCF unconverged (24 atoms, 5×5×5 k-mesh, spin-polarised): 3.3 min on 16 vCPUs (Intel Xeon).", "r²SCAN relaxation (24 atoms, 5×5×5 k-mesh, spin-polarised, 12 steps): 26 min on 32 vCPUs (AMD EPYC).", "r²SCAN relaxation (24 atoms, 5×5×5 k-mesh, spin-polarised, 11 steps): 9.3 min on 16 vCPUs (AMD EPYC).", "r²SCAN single point with band energies (12 atoms, 480 k-points, bands at 220 k-points, spin-polarised): 29 s on 16 vCPUs (AMD EPYC).", "Together these used 35 vCPU-hours."]}}